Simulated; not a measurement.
{"material": "amorphous In₉₁Sn₉ oxide", "family": "amorphous oxide semiconductors", "design": {"base": "In", "second": "Sn", "second_percent": 9, "third": null, "third_percent": 0, "fourth": null, "fourth_percent": 0}, "nominal_atomic_percent": {"In": 35.76, "O": 60.71, "Sn": 3.54}, "method": "One cell of this glass, which learned potentials quenched from the melt and DFT then relaxed. One cell's values scatter about the glass's. Springs kept the hot anions from pairing. So fast a quench leaves more disorder than a real glass has, and the composition may really crystallise or unmix. VASP then calculated the cells in r²SCAN+rVV10 at one k-point, without spin. A learned potential proposes how the ions follow a strain or a field, and directions in which it slides are pinned. That can leave one cell's modulus a fifth too high. The moduli are Voigt's averages, an upper bound. Neighbours are counted within 1.32 times the cation's usual distance to its three nearest anions, and their means are over the cations. The mean bond length averages each kind of bond's median. The formation energy is from the elements' crystals and molecules, with no correction. The electrons' responses are plain r²SCAN's. The spectrum is of independent electrons on a finer mesh, with the empty bands raised by HSE06's shift. Tauc's line is fitted where α is 30,000 to 200,000 per cm, and no gap is given where it ends well below the cells' lowest transitions. The index is at 633 nm, from ε∞ in a finite field, with that spectrum's dispersion.", "check_against_measurements": {"summary": "Against measurements on dense films and bulk glasses of oxides and oxynitrides, this method's mean error, and its root-mean-square error in a change, were: density 1% low and 5% (45 cases); Young's modulus 18% low and 21% (29 cases); index 1% high and 3% (34 cases); dielectric constant κ 3% low and 37% (76 cases); Tauc gap 13% low and 23% (31 cases, and 1 with no value). Over amorphous materials of all sorts, they were 1% high and 2% for 50 bond lengths, and 1% high and 13% for 53 coordination numbers. No formation energy or thermal conductivity was compared.", "properties": {"density": {"bar": "met", "least_change_taken_as_resolved": "12%"}, "Young's modulus": {"bar": "missed, with an error in a change of 21% (23% among films), against a bar of 11% and 64% for predicting no change", "least_change_taken_as_resolved": "26%"}, "refractive index": {"bar": "missed, with an error in a change of 4.1% among films, against a bar of 3.5% and 19% for predicting no change", "least_change_taken_as_resolved": "7%"}, "dielectric constant κ": {"bar": "missed, with an error in a change of 37% (45% among films), against a bar of 15% and 90% for predicting no change", "least_change_taken_as_resolved": "57%"}, "mean bond length": {"bar": "missed, with an error in a change of 2.7% among films, against a bar of 2% and 22% for predicting no change", "least_change_taken_as_resolved": "4%"}, "mean coordination number": {"bar": "missed, with an error in a change of 13% (15% among films), against a bar of 10% and 69% for predicting no change", "least_change_taken_as_resolved": "17%"}}}, "atoms_in_the_cell": {"In": 36, "O": 62, "Sn": 4}, "density_g_per_cm3": 6.76, "youngs_modulus_gpa": 100.756, "mean_coordination": 5.6, "mean_bond_length_angstrom": 2.157, "formation_energy_ev_per_atom": -1.748, "bulk_modulus_gpa": 104.912, "shear_modulus_gpa": 37.597, "failures": [], "structure_from_the_learned_potential": {"cubic_cell_side_angstrom": 11.143, "positions_angstrom": {"In": [[10.167, 2.994, 7.814], [0.923, 4.421, 5.056], [10.748, 9.491, 9.07], [5.55, 0.545, 6.992], [6.884, 3.371, 8.133], [3.345, 9.126, 9.376], [6.289, 5.888, 10.988], [0.869, 4.502, 1.41], [7.497, 2.334, 0.434], [2.571, 2.078, 2.878], [8.382, 0.437, 8.996], [2.013, 1.202, 10.771], [3.01, 2.773, 7.632], [6.14, 8.411, 2.633], [5.174, 5.116, 2.818], [1.127, 8.007, 6.605], [2.248, 7.397, 3.658], [4.703, 3.93, 5.36], [3.065, 6.869, 0.689], [3.7, 10.232, 1.72], [5.398, 0.522, 10.315], [4.021, 3.578, 10.751], [10.067, 2.159, 2.782], [0.947, 0.373, 7.105], [9.155, 6.278, 7.987], [6.95, 8.952, 8.153], [8.211, 10.667, 1.876], [10.88, 10.315, 4.039], [8.423, 4.408, 5.344], [8.502, 5.564, 2.535], [5.793, 1.368, 3.117], [1.169, 5.907, 9.041], [8.966, 7.815, 0.039], [8.338, 0.651, 5.47], [9.422, 4.498, 10.776], [8.669, 8.232, 5.083]], "O": [[4.192, 6.45, 4.08], [6.605, 6.446, 1.911], [8.956, 6.336, 4.384], [6.363, 1.228, 5.08], [2.653, 7.31, 8.283], [10.679, 8.955, 5.6], [9.189, 3.862, 3.498], [0.511, 11.028, 10.451], [10.175, 0.138, 7.97], [4.416, 3.073, 3.279], [8.581, 10.095, 4.07], [2.643, 3.394, 5.629], [10.178, 1.144, 4.619], [8.57, 9.349, 9.519], [3.784, 0.4, 3.545], [2.905, 8.54, 5.369], [3.534, 1.955, 9.53], [7.869, 1.551, 2.39], [7.713, 5.017, 7.226], [0.962, 2.234, 7.991], [7.613, 0.335, 10.998], [2.37, 2.927, 0.84], [7.984, 8.661, 1.603], [6.555, 7.905, 4.573], [1.227, 6.431, 5.221], [5.105, 2.831, 7.056], [5.575, 4.618, 9.417], [0.879, 3.229, 3.278], [8.627, 2.787, 9.581], [10.483, 4.8, 9.004], [1.424, 11.122, 5.121], [5.229, 10.087, 8.845], [1.575, 5.662, 10.973], [1.937, 0.327, 1.662], [5.412, 7.664, 7.626], [6.457, 1.426, 8.785], [2.287, 8.746, 0.122], [8.095, 6.387, 9.935], [1.064, 9.032, 2.821], [10.799, 8.591, 10.985], [4.483, 5.164, 0.858], [9.875, 6.037, 1.036], [10.479, 3.138, 0.897], [3.366, 0.65, 6.887], [5.397, 2.117, 0.615], [2.915, 4.613, 8.799], [5.875, 10.532, 2.121], [1.536, 9.707, 8.031], [4.047, 8.266, 2.196], [7.587, 4.34, 0.739], [10.428, 4.42, 6.288], [5.078, 9.819, 5.8], [4.599, 7.175, 10.219], [6.466, 4.448, 4.347], [8.435, 2.437, 6.73], [8.305, 7.87, 7.059], [3.646, 10.807, 10.861], [10.977, 7.397, 8.24], [10.339, 11.006, 1.997], [4.445, 5.691, 6.491], [7.507, 10.757, 7.152], [2.122, 5.843, 2.359]], "Sn": [[4.347, 6.081, 8.437], [0.676, 9.865, 0.995], [3.327, 10.563, 5.272], [4.906, 7.586, 5.654]]}}, "structure_relaxed_by_dft": {"cubic_cell_side_angstrom": 11.122, "positions_angstrom": {"In": [[10.151, 2.961, 7.812], [0.907, 4.402, 5.048], [10.725, 9.479, 9.048], [5.538, 0.548, 6.981], [6.861, 3.371, 8.118], [3.331, 9.125, 9.359], [6.275, 5.891, 10.965], [0.832, 4.509, 1.402], [7.499, 2.334, 0.447], [2.55, 2.077, 2.868], [8.366, 0.452, 8.982], [1.982, 1.213, 10.73], [3.005, 2.756, 7.624], [6.132, 8.397, 2.63], [5.17, 5.106, 2.806], [1.137, 7.994, 6.608], [2.233, 7.378, 3.66], [4.686, 3.913, 5.34], [3.055, 6.859, 0.692], [3.684, 10.21, 1.709], [5.393, 0.514, 10.315], [4.008, 3.571, 10.748], [10.053, 2.143, 2.774], [0.935, 0.37, 7.051], [9.158, 6.249, 7.945], [6.942, 8.934, 8.147], [8.183, 10.645, 1.877], [10.862, 10.297, 4.027], [8.407, 4.384, 5.337], [8.491, 5.559, 2.54], [5.771, 1.381, 3.089], [1.169, 5.883, 9.014], [8.962, 7.793, 0.036], [8.313, 0.65, 5.455], [9.395, 4.497, 10.747], [8.664, 8.22, 5.08]], "O": [[4.183, 6.437, 4.068], [6.6, 6.44, 1.908], [8.97, 6.324, 4.39], [6.339, 1.221, 5.053], [2.652, 7.303, 8.266], [10.673, 8.961, 5.613], [9.189, 3.854, 3.489], [0.481, 11.012, 10.425], [10.15, 0.158, 7.936], [4.392, 3.081, 3.271], [8.566, 10.075, 4.06], [2.624, 3.375, 5.622], [10.167, 1.144, 4.631], [8.562, 9.335, 9.512], [3.785, 0.404, 3.524], [2.901, 8.528, 5.364], [3.538, 1.956, 9.519], [7.862, 1.553, 2.4], [7.677, 5.022, 7.209], [0.968, 2.211, 7.994], [7.598, 0.333, 10.985], [2.346, 2.928, 0.837], [7.983, 8.636, 1.599], [6.559, 7.877, 4.566], [1.234, 6.407, 5.239], [5.093, 2.816, 7.036], [5.562, 4.611, 9.4], [0.863, 3.223, 3.268], [8.616, 2.775, 9.558], [10.47, 4.776, 8.986], [1.438, 0.001, 5.068], [5.22, 10.066, 8.836], [1.576, 5.649, 10.947], [1.914, 0.323, 1.658], [5.414, 7.646, 7.607], [6.436, 1.432, 8.786], [2.286, 8.739, 0.124], [8.098, 6.356, 9.913], [1.04, 8.997, 2.819], [10.795, 8.557, 10.963], [4.473, 5.164, 0.856], [9.888, 6.011, 1.046], [10.441, 3.113, 0.876], [3.353, 0.632, 6.877], [5.393, 2.116, 0.653], [2.903, 4.604, 8.768], [5.866, 10.505, 2.097], [1.534, 9.701, 8.015], [4.032, 8.249, 2.2], [7.567, 4.342, 0.741], [10.403, 4.413, 6.299], [5.083, 9.796, 5.773], [4.602, 7.174, 10.2], [6.465, 4.436, 4.333], [8.408, 2.434, 6.719], [8.304, 7.862, 7.054], [3.623, 10.807, 10.839], [10.956, 7.381, 8.234], [10.31, 10.992, 1.989], [4.44, 5.67, 6.473], [7.492, 10.738, 7.14], [2.098, 5.83, 2.359]], "Sn": [[4.34, 6.071, 8.415], [0.666, 9.846, 0.991], [3.333, 10.544, 5.245], [4.904, 7.567, 5.64]]}}, "run_times": ["melt and quench on the learned potential PET-MAD-S 1.6, 3 runs (102 atoms): 4,280 to 5,942 s each on 16 vCPUs (AMD EPYC, Intel Xeon).", "r²SCAN+rVV10 relaxation in VASP, 6 runs (99 to 102 atoms): 509 to 4,581 s each on 16 vCPUs (AMD EPYC, Intel Xeon).", "r²SCAN response to a field in VASP, 4 runs (99 to 102 atoms): 1,507 to 3,618 s each on 16 vCPUs (AMD EPYC, Intel Xeon).", "r²SCAN+rVV10 force constants in VASP, 4 runs (99 to 102 atoms): 834 to 1,411 s each on 16 vCPUs (AMD EPYC, Intel Xeon).", "r²SCAN+rVV10 elastic constants in VASP, 6 runs (99 to 102 atoms): 1,356 to 2,676 s each on 16 vCPUs (AMD EPYC, Intel Xeon).", "HSE06 levels in VASP, 4 runs (99 to 102 atoms): 202 to 330 s each on 16 vCPUs (AMD EPYC).", "r²SCAN optical spectrum in VASP, 4 runs (99 to 102 atoms): 1,449 to 2,070 s each on 16 vCPUs (AMD EPYC).", "melt and quench on the learned potential PET-MAD-S 1.6 (with VASP's single points, to correct its pressure), 3 runs (99 atoms): 4,675 to 10,967 s each on 16 vCPUs (AMD EPYC)."]}